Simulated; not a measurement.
{"material": "amorphous Ni₇₆P₁₄Ta₁₀", "nominal_atomic_percent": {"Ni": 76.0, "P": 14.0, "Ta": 10.0}, "how_its_cells_were_made": "The learned potential PET-MAD-S 1.6 cooled 6 melts of about 100 atoms (starting temperature 1900 to 2100 K) at 20 to 23 K/ps, with its pressure corrected to DFT's, to 45% of their starting temperature, and then to 300 K in a few ps. VASP, in r²SCAN at one k-point, with collinear spin from a ferromagnetic start, then relaxed each glass's atoms and volume at 0 K. So fast a quench leaves more disorder than a real glass has, and the composition may really crystallise or unmix.", "cell": "Number 1 of 6. One cell's values scatter about the glass's.", "atoms_in_the_cell": {"Ni": 76, "P": 14, "Ta": 10}, "structure": {"method": "A learned potential's quench, relaxed in r²SCAN by VASP.", "cubic_cell_side_angstrom": 10.444, "positions_angstrom": {"Ni": [[0.76, 4.29, 8.76], [8.58, 9.96, 0.74], [4.57, 9.85, 2.77], [6.99, 5.76, 0.92], [0.23, 1.06, 1.18], [6.54, 3.03, 8.4], [0.53, 8.32, 3.41], [4.83, 4.16, 7.03], [6.91, 5.63, 7.04], [1.95, 10.09, 2.5], [9.32, 10.06, 3.0], [9.31, 6.45, 3.2], [7.8, 7.26, 5.16], [1.72, 7.94, 1.21], [6.19, 3.87, 4.99], [6.07, 0.36, 8.24], [3.98, 10.42, 6.92], [10.26, 1.79, 3.78], [8.16, 0.17, 7.13], [0.68, 4.7, 0.9], [1.76, 0.48, 7.83], [3.79, 0.55, 9.37], [5.79, 8.02, 3.79], [7.02, 5.85, 3.37], [9.79, 3.06, 5.79], [6.84, 10.23, 2.49], [2.81, 5.8, 1.54], [8.16, 3.04, 4.04], [7.67, 1.33, 9.77], [1.56, 2.13, 9.72], [4.77, 6.85, 7.59], [8.77, 4.34, 2.04], [1.25, 4.55, 6.17], [9.48, 9.05, 5.43], [0.07, 4.45, 3.84], [8.98, 2.7, 8.15], [0.89, 6.74, 7.61], [8.12, 4.82, 9.29], [3.78, 6.93, 10.02], [2.95, 5.34, 8.15], [2.54, 5.43, 3.92], [4.23, 8.4, 5.72], [10.05, 8.29, 9.79], [4.09, 3.04, 9.51], [9.5, 2.96, 0.06], [2.02, 1.12, 5.41], [6.46, 3.78, 2.52], [8.16, 0.8, 4.78], [3.65, 9.27, 0.64], [5.79, 10.28, 5.06], [9.44, 5.09, 7.18], [4.79, 6.05, 2.71], [2.73, 2.84, 7.35], [1.94, 3.04, 3.97], [6.0, 1.78, 3.63], [4.29, 2.11, 5.43], [6.01, 10.24, 0.22], [3.44, 1.45, 3.09], [2.6, 3.14, 1.43], [10.25, 0.78, 6.36], [4.71, 4.42, 1.04], [0.21, 9.08, 7.55], [8.86, 7.47, 7.45], [1.54, 9.91, 10.06], [7.84, 8.0, 2.39], [9.36, 6.27, 0.72], [8.5, 5.09, 5.04], [6.93, 3.38, 0.3], [6.6, 1.81, 6.29], [6.83, 7.09, 9.05], [1.83, 8.96, 5.65], [5.06, 8.8, 9.02], [1.43, 6.49, 9.89], [7.8, 9.32, 9.03], [4.26, 3.7, 3.43], [2.7, 6.64, 6.05]], "P": [[0.54, 10.31, 4.45], [2.64, 4.59, 10.14], [4.7, 1.91, 7.7], [9.85, 6.11, 9.07], [0.63, 2.46, 7.52], [0.93, 6.25, 2.6], [3.26, 4.1, 5.5], [8.0, 7.86, 0.23], [7.6, 9.23, 4.31], [0.31, 3.03, 2.11], [0.12, 9.32, 1.29], [7.77, 3.65, 6.56], [3.61, 10.31, 4.69], [2.69, 0.98, 0.87]], "Ta": [[6.55, 8.56, 6.88], [5.47, 5.14, 9.31], [9.88, 0.52, 9.07], [5.12, 1.82, 1.23], [0.11, 6.7, 5.35], [8.17, 1.8, 1.92], [5.53, 7.82, 1.14], [3.12, 7.83, 3.42], [5.12, 6.06, 5.21], [2.72, 8.41, 8.19]]}}, "density": {"method": "The volume that VASP's r²SCAN gave after the learned potential's quench.", "known_error": "Against 31 measured amorphous metals it was 3% high on average, and its root-mean-square error in a change was 9%.", "g_per_cm3": 9.77}}